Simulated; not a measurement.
{"formula": "Mg3V2O8", "space_group": "R-3m", "property": "elastic stiffness", "method": {"name": "r²SCAN, from the stresses under strains of about 1% with the atoms relaxed, at 0 K", "program": "dft", "known_error": "In our tests of r²SCAN on semiconductors and insulators without moments, the bulk modulus was typically 6% from the measured one (167 crystals), and the shear modulus 4%, mostly too high (57)."}, "notes": ["The constants are the independent ones, in Voigt's notation, with x along a and y in the plane of a and b.", "The first three moduli are a polycrystal's, as Hill's means of Reuss's and Voigt's bounds, and they give the sound speeds and the Debye temperature. The hydrostatic bulk modulus is a single crystal's, in the limit of zero pressure. The minimum conductivity is Cahill's estimate of what vibrations alone would carry in the same solid fully disordered, at high temperature, and isn't the crystal's.", "An elastically stable crystal can still have unstable vibrations.", "The remaining notes are on the crystal's structure and ground state.", "In our tests on thirteen oxides of pentavalent V, the gap in r²SCAN was from 13% narrower than the measured one to 30% wider, and more often wider."], "caution": "The crystal's structure or ground state is in some doubt; see the notes after the results.", "structure": {"cell": {"a": 5.992, "c": 13.728}, "sites": [["Mg", "9d", 0.5, 0, 0.5], ["V", "6c", 0, 0, 0.3759], ["O", "6c", 0, 0, 0.2445], ["O", "18h", 0.154, 0.846, 0.5824]], "relaxed_in": "r²SCAN", "starting_structure": "a calculated one from the Materials Project"}, "values": {"bulk_modulus_GPa": 126, "shear_modulus_GPa": 70.8, "young_modulus_GPa": 179, "poisson_ratio": 0.26, "elastically_stable": true, "elastic_constants_GPa": {"C11": 210, "C12": 69.5, "C13": 83.5, "C33": 241, "C44": 72.1, "C14": 8.6}, "density_g_per_cm3": 3.53, "hydrostatic_bulk_modulus_GPa": 125, "bulk_modulus_bounds_GPa": [125, 126], "shear_modulus_bounds_GPa": [70.3, 71.3], "universal_anisotropy_index": 0.08, "bulk_over_shear_modulus": 1.77, "young_moduli_along_x_y_z_GPa": [171, 171, 192], "linear_compressibilities_along_x_y_z_per_TPa": [2.94, 2.94, 2.11], "longitudinal_sound_speed_km_per_s": 7.89, "transverse_sound_speed_km_per_s": 4.48, "mean_sound_speed_km_per_s": 4.98, "debye_temperature_K": 667, "minimum_lattice_thermal_conductivity_W_per_m_K": 1.9}, "measured": ["Measured on Mg3V2O8 (orthorhombic, Cmce): density 3.473 g/cm³ (calculated crystallographic density).", "Measured on Mg3V2O8 (orthorhombic, Cmce): density 3.473 g/cm³ (calculated from X-ray cell)."], "ground_state": {"method": "r²SCAN", "program": "dft", "energy_above_hull_meV_per_atom": 19, "magnetic_order": "none"}, "notes_on_the_results": {"notes": ["The remaining notes are on the crystal's structure and ground state.", "The crystal lies 19 meV per atom above another structure of this formula, one from the Materials Project in space group Cmce."]}, "run_times": {"this_property": ["r²SCAN relaxation in a fixed cell for the elastic constants, 4 runs (13 atoms, 5×5×5 k-mesh): from 10 s to 12 s (both of those: 5 steps) on 16 vCPUs (AMD EPYC), summing to 44 s."]}}